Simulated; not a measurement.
{"formula": "Y5Zn", "space_group": "P4/mmm", "property": "orbital make-up of the electronic states", "method": {"name": "r²SCAN, with Löwdin's projections of the states", "program": "our DFT code", "known_error": "In our tests on 61 crystals, our DFT code and VASP agreed within 0.05 eV on a centre and 1 point on a share nine times in ten, but another choice of orbitals often changes a share by 10 to 60% of itself, and typically moves a centre by 0.1 eV, or by 0.3 for an early metal's d and 0.7 for a metal's p."}, "notes": ["Our DFT code projects the states on free atoms' orbitals, made orthogonal by Löwdin's method, and our own script averages over energy, so counts and shares are approximate.", "The remaining notes are on the crystal's structure and ground state.", "r²SCAN can give a metal moments that are too large, or that the real one lacks, and can choose the wrong order."], "values": {"filled_shells": null, "shares_at_the_fermi_level_percent": null}, "structure": {"cell": {"a": 3.643, "c": 13.527}, "sites": [["Y", "1a", 0, 0, 0], ["Y", "2g", 0, 0, 0.3705], ["Y", "2h", 0.5, 0.5, 0.1869], ["Zn", "1d", 0.5, 0.5, 0.5]], "relaxed_in": "r²SCAN", "starting_structure": "a calculated one from the Alexandria database"}, "ground_state": {"method": "r²SCAN", "program": "our DFT code", "energy_above_hull_meV_per_atom": 51, "magnetic_order": "antiferromagnetic"}, "notes_on_the_results": {"notes": ["A run for this analysis departs from the ground state's: a moment differs by 0.59 μB. So one of the two isn't converged, or they are in different states. For that reason its figures, which follow, don't count as the crystal's values. Filled states per atom, of the shells that this analysis covers, with their centre, and in brackets their mean energies around the 10% and the 90% mark: Y 4d, 2.1 electrons at −0.93 eV (−2.55 to −0.16); Zn 3d, 9.9 electrons at −7.14 eV (−7.22 to −7.06). Energies are from the Fermi level, and states are counted down to −17 eV. A shell may have gaps between its marks, and a little weight in a distant band can pull either one far out. The d shell of Y is wide enough to take in part of its neighbours' states, so its count can be too high.", "A run for this analysis departs from the ground state's: a moment differs by 0.59 μB. So one of the two isn't converged, or they are in different states. For that reason its figures, which follow, don't count as the crystal's values. States at the Fermi level, per eV and per atom of each element: Y 4d 0.881 and Zn 3d 0.007. So the states there are 83% Y 4d and 17% in other orbitals. The d shell of Y is wide enough to take in part of its neighbours' states, so its share can be too high. All the states, of both spins, per eV and atom: 0.890 at the Fermi level. Below it they average 1.350 over 0.3 eV and 1.046 over 1.5 eV, and above it 1.486 and 1.207. Within 1.5 eV of the Fermi level, and averaged over about 0.1 eV, that density is highest (1.70) at −0.45 eV, and stays above half of that from −0.72 to +1.43 eV. It is lowest (0.68) at −1.10 eV."]}, "run_times": {"this_property": ["Our DFT code, r²SCAN single point with density of states, 4 runs (12 atoms, 972-point k-mesh for the density of states, spin-polarised): from 54 s (300 k-points) to 74 s (675 k-points) on 16 vCPUs (AMD EPYC), summing to 4.3 min."]}}